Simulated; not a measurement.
{"conductor": "CoSi (B20)", "boundary": "Σ5 (210) twin boundary", "disorientation_deg": 53.1, "series": ["The resistance of grain boundaries in CoSi (B20): twins by 180° on planes through [001]", "The resistance of the Σ5 (210) twin boundary in cubic conductors"], "method": "Landauer transmission at zero bias between two semi-infinite perfect crystals, from plane-wave PAW DFT in our DFT code, in r²SCAN, PBEsol and LDA, all on one structure. The junction's potential comes from a slab of 296 atoms, with about 25 Å or more of each crystal, k-points that span 57 Å or more, Fermi–Dirac occupations at 300 K and no search for lower electronic states. Each crystal's potential comes from a bulk run of its own. The plane waves fade out smoothly around 510 eV in r²SCAN, 390 eV in PBEsol and 510 eV in LDA. The conductance per area, G, is averaged over the electrons' energies at 300 K, with the atoms at rest, and is summed over 840 inequivalent k-points in r²SCAN, which the program refined. With G₁ and G₂ the perfect crystals' ballistic conductances, the specific resistance is 1/G − (1/G₁ + 1/G₂)/2, a formula that takes the arriving electrons' directions to be randomised. G is both spins' sum, as if they mixed freely in the crystals. 1 fΩ m² is 10⁻¹⁵ Ω m². In r²SCAN, PBEsol and LDA we left out the program's second self-consistent run, at 300 K and on refined k-points.", "structure_found_by": "The clean boundary is flat, ordered and at 0 K. 1,304 trials on interatomic potentials, ranked by the learned potential PET-MAD, proposed its forms, at the crystal's own composition. r²SCAN relaxed the best in a periodic bicrystal, whose boundaries are about 14 Å apart, and this is the lowest that ended soundly, or the simplest that ties with it. It was then set between two perfect crystals at r²SCAN's lattice, which were held at the offset of that bicrystal's grains, and r²SCAN relaxed the 22 Å between them again, in a slab with about 7 Å or more of each.", "tests": "On 15 ordered grain boundaries in 11 conductors, 25 Å of each crystal in the slab changed the resistance by at most 0.5%. Relaxing a region about 10 Å thicker around each of those boundaries changed its resistance by at most 2%. As a second code, SIESTA with TBtrans repeated 200 of our smaller ordered boundaries in PBEsol, on the same structures and by the same formula. Of those, 95 had a guest, and 183 were drawn at random. It gave no result on 2 more. Our DFT code's whole resistance differed from SIESTA's by a median 1.3%, and by at most 20%.", "lab_check": "We found no usable measurement of the resistance of a boundary or fault in such a compound. On elemental metals' clean boundaries this method missed its lab check, as in earlier studies, since real polycrystals resisted up to several times as much.", "doubts": ["Some of these results are doubtful; see the notes after them."], "results": {"r²SCAN": {"specific_resistance_fOhm_m2": 50.5, "conductance_per_fOhm_m2": 0.01523, "perfect_crystal's_ballistic_conductance_per_fOhm_m2": 0.066, "percent_of_channels_reflected": 76.9, "specific_resistance_by_spin_fOhm_m2": {"up": 85.8, "down": 116}, "program's_estimate_of_the_k_sum's_error_in_the_conductance_percent": 0.8}, "PBEsol": {"specific_resistance_fOhm_m2": 32.7, "conductance_per_fOhm_m2": 0.02176, "perfect_crystal's_ballistic_conductance_per_fOhm_m2": 0.0753, "percent_of_channels_reflected": 71.1, "specific_resistance_by_spin_fOhm_m2": {"up": 66.5, "down": 66.4}, "program's_estimate_of_the_k_sum's_error_in_the_conductance_percent": 0.9}, "LDA": {"specific_resistance_fOhm_m2": 31.4, "conductance_per_fOhm_m2": 0.02264, "perfect_crystal's_ballistic_conductance_per_fOhm_m2": 0.0785, "percent_of_channels_reflected": 71.1, "specific_resistance_by_spin_fOhm_m2": {"up": 64.0, "down": 64.0}, "program's_estimate_of_the_k_sum's_error_in_the_conductance_percent": 1.0}}, "range_across_methods_as_percent_of_their_mean": 49.9, "resistivity_that_one_such_boundary_across_a_line_every_10_nm_would_add_uOhm_cm": {"r²SCAN": 505, "PBEsol": 327, "LDA": 314}, "copper_calculated_likewise": {"boundary": "Σ5 (210)[001] symmetric tilt boundary", "specific_resistance_fOhm_m2": {"r²SCAN": 0.142, "PBEsol": 0.14, "LAK": 0.146}, "this_boundary's_over_that": {"r²SCAN": 360, "PBEsol": 230}}, "the_boundary": {"about": "In r²SCAN, for the clean boundary in the periodic bicrystal. A bond joins unlike atoms within 2.99 Å. An atom is disturbed if its neighbours lie, as a root mean square, over a tenth of the shortest bond from their places in either grain.", "lattice_constants_A": [4.382, 4.382, 4.382], "energy_J_m2": 1.029, "excess_volume_A3_per_A2": 0.17, "repeat's_area_A2": 42.9, "the_boundary's_plane_is": "no mirror or glide plane", "disturbed_atoms_per_nm2": 37.3, "net_bonds_missing_per_nm2": 4.7, "shortest_distances_A": {"bicrystal": {"Co–Co": 2.48, "Co–Si": 2.22, "Si–Si": 2.45}, "bulk": {"Co–Co": 2.7, "Co–Si": 2.29, "Si–Si": 2.71}}}, "its_electrons": {"method": "r²SCAN", "percent_reflected_at_0.15_eV_below_the_Fermi_level_at_it_and_0.15_eV_above": [87, 64, 54], "least_and_most_Bader_charge_e": {"between_the_crystals": {"Si": [0.4, 0.6], "Co": [-0.79, -0.29]}, "in_the_lower_crystal": {"Si": 0.53, "Co": -0.53}}, "least_and_most_moment_muB": {"Si": [-0.02, 0.0], "Co": [-0.14, 0.79]}}, "structure": {"repeat_in_the_plane_A": [[4.3824, 0.0, 0.0], [0.0, 9.7993, 0.0]], "lower_crystal": {"fills_the_heights_below_A": 3.596, "vectors_A": [[4.3824, 0.0, 0.0], [0.0, 9.7993, 0.0], [0.0, -3.9197, 1.9599]], "atoms_A": [["Co", -0.449, 8.022, 6.413], ["Co", 1.742, 5.653, 8.62], ["Co", 0.466, 7.452, 10.171], ["Co", 2.657, 8.184, 8.782], ["Si", 2.61, 6.654, 10.516], ["Si", 0.419, 8.981, 8.436], ["Si", 1.789, 7.267, 6.843], ["Si", -0.402, 6.408, 8.19]]}, "atoms_between_A": [["Si", 3.98, 4.448, 4.271], ["Co", 0.465, 9.41, 4.291], ["Co", 3.934, 2.143, 4.452], ["Si", 0.419, 7.021, 4.517], ["Si", 2.61, 8.613, 4.636], ["Co", 1.742, 3.694, 4.699], ["Co", 2.657, 6.223, 4.863], ["Si", 1.789, 1.387, 4.882], ["Si", 3.98, 0.527, 6.227], ["Co", 0.466, 5.49, 6.255], ["Co", 3.933, 8.021, 6.413], ["Si", 0.419, 3.103, 6.474], ["Si", 2.612, 4.695, 6.598], ["Co", 1.741, 9.572, 6.66], ["Co", 2.658, 2.307, 6.82], ["Si", 1.787, 7.268, 6.842], ["Si", 3.981, 6.41, 8.192], ["Co", 0.468, 1.567, 8.206], ["Co", 3.935, 4.103, 8.381], ["Si", 0.413, 8.984, 8.438], ["Si", 2.617, 0.77, 8.55], ["Co", 1.742, 5.653, 8.628], ["Co", 2.653, 8.187, 8.778], ["Si", 1.79, 3.351, 8.791], ["Si", 3.993, 2.488, 10.13], ["Co", 0.445, 7.463, 10.172], ["Co", 3.932, 0.195, 10.346], ["Si", 0.421, 5.064, 10.406], ["Si", 2.612, 6.667, 10.512], ["Co", 1.734, 1.724, 10.557], ["Co", 2.663, 4.262, 10.753], ["Si", 1.781, 9.233, 10.758], ["Si", 3.934, 8.365, 12.179], ["Co", 0.517, 3.526, 12.191], ["Co", 3.943, 6.064, 12.297], ["Si", 2.68, 2.667, 12.35], ["Si", 0.474, 1.148, 12.434], ["Co", 1.714, 7.624, 12.439], ["Si", 1.785, 5.368, 12.687], ["Co", 2.697, 0.343, 12.696], ["Co", 3.819, 2.375, 14.239], ["Si", 0.412, 7.263, 14.28], ["Co", 0.458, 9.607, 14.302], ["Si", 3.916, 4.773, 14.31], ["Si", 1.66, 3.266, 14.49], ["Co", 2.676, 8.034, 14.691], ["Si", 2.606, 0.532, 14.909], ["Co", 1.758, 5.521, 14.946], ["Si", 0.406, 1.433, 16.132], ["Co", 3.927, 6.248, 16.214], ["Co", 0.426, 3.747, 16.349], ["Si", 3.974, 8.661, 16.433], ["Co", 2.641, 2.191, 16.597], ["Si", 1.796, 7.078, 16.608], ["Co", 1.709, 9.457, 16.781], ["Si", 2.601, 4.481, 16.829], ["Co", 3.917, 0.388, 18.159], ["Si", 0.412, 5.355, 18.165], ["Co", 0.447, 7.661, 18.347], ["Si", 3.959, 2.764, 18.397], ["Si", 1.771, 1.186, 18.514], ["Co", 2.651, 6.106, 18.604], ["Co", 1.721, 3.564, 18.734], ["Si", 2.599, 8.414, 18.781], ["Si", 0.403, 9.273, 20.116], ["Co", 3.918, 4.303, 20.13], ["Co", 0.45, 1.777, 20.292], ["Si", 3.966, 6.698, 20.372], ["Si", 1.772, 5.1, 20.485], ["Co", 2.642, 0.229, 20.539], ["Co", 1.726, 7.496, 20.713], ["Si", 2.593, 2.532, 20.728], ["Si", 0.402, 3.39, 22.075], ["Co", 3.917, 8.232, 22.099], ["Co", 0.449, 5.696, 22.26], ["Si", 3.963, 0.818, 22.321], ["Si", 1.773, 9.027, 22.443], ["Co", 2.64, 4.144, 22.502], ["Co", 1.726, 1.615, 22.665], ["Si", 2.594, 6.452, 22.691], ["Si", 0.402, 7.311, 24.037], ["Co", 3.917, 2.348, 24.055], ["Co", 0.45, 9.617, 24.219], ["Si", 3.963, 4.737, 24.281], ["Si", 1.772, 3.145, 24.401], ["Co", 2.64, 8.066, 24.466], ["Co", 1.726, 5.534, 24.627], ["Si", 2.594, 0.572, 24.648]], "upper_crystal": {"fills_the_heights_above_A": 25.322, "vectors_A": [[-4.3824, 0.0, 0.0], [0.0, -9.7993, 0.0], [0.0, 3.9197, 1.9599]], "atoms_A": [["Co", 4.831, 1.777, 20.298], ["Co", 2.64, 4.146, 22.506], ["Co", 3.917, 2.348, 24.056], ["Co", 1.726, 1.615, 22.667], ["Si", 1.773, 3.145, 24.402], ["Si", 3.964, 0.818, 22.322], ["Si", 2.593, 2.532, 20.729], ["Si", 4.784, 3.391, 22.075]]}}, "notes_on_the_results": {"doubts": ["In r²SCAN, PBEsol and LDA: a crystal has few channels. ", "In r²SCAN: the program warned of cutoff below recommended.", "In PBEsol and LDA: the program warned of lost moment."]}, "run_times": ["r²SCAN relaxation between two leads, in our DFT code (152 atoms): 47 s on one H200.", "transmission in our DFT code, with no result as it ran out of memory, 2 runs: 290 to 303 s each on one H100.", "r²SCAN transmission in our DFT code, in which at least one calculation stopped for want of memory: 5,630 s on 32 vCPUs (Intel Xeon).", "r²SCAN transmission in our DFT code (296 atoms): 1,044 s on one H100.", "PBEsol transmission in our DFT code (296 atoms): 850 s on one H100.", "LDA transmission in our DFT code, in which at least one calculation stopped for want of memory: 2,204 s on 32 vCPUs (Intel Xeon).", "LDA transmission in our DFT code (296 atoms): 955 s on one H100."]}